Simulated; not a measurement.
{"formula": "Zr6CO2", "space_group": "P-31m", "property": "plasma frequency and Fermi velocity", "method": {"name": "r²SCAN", "program": "The DFT code and BoltzTraP2 26.3.1", "known_error": "In our tests on 28 metals, its plasma frequencies missed the measured ones by 13% in the median and were mostly too high, most of all in the magnets Fe and FeSn, at 1.7 and 2.6 times the measured."}, "notes": ["BoltzTraP2 interpolated the bands from 2992 irreducible k-points. The sums over the Fermi surface are at 300 K, without spin–orbit coupling. The plasma frequency is Drude's, unscreened. All electrons are taken to have one mean free path λ, which isn't calculated. Correlations that make electrons heavier are left out."], "structure": {"cell": {"a": 5.683, "c": 5.229}, "sites": [["Zr", "6k", 0.33, 0, 0.2498], ["C", "1a", 0, 0, 0], ["O", "2d", "1/3", "2/3", 0.5]], "relaxed_in": "r²SCAN", "starting_structure": "a calculated one, made by putting other elements into a structure from the Materials Project or the Crystallography Open Database and relaxing it with the learned potential PET-OMat"}, "values": {"plasma_frequency_eV": 2.75, "rms_fermi_velocity_1e5_m_per_s": 2.31, "resistivity_times_mean_free_path_1e-16_ohm_m2": 16.8, "lowest_plasma_frequency_eV": 2.74, "highest_plasma_frequency_eV": 2.75, "resistivity_times_mean_free_path_along_best_axis_1e-16_ohm_m2": 15.9, "resistivity_times_mean_free_path_along_worst_axis_1e-16_ohm_m2": 17.4}, "ground_state": {"method": "r²SCAN", "program": "dft", "energy_above_hull_meV_per_atom": 71, "magnetic_order": "none"}, "notes_on_the_results": {"notes": ["The plasma frequency is 2.75 eV in the ab plane and 2.74 along c, with a root mean square of 2.75. On their own k-mesh, these sums have 0.88 states per eV and atom at the Fermi level.", "The resistivity times λ is 17.4 × 10⁻¹⁶ Ω m² in the ab plane and 15.9 along c, with a harmonic mean of 16.8."]}, "run_times": {"this_property": ["r²SCAN single point with band energies (9 atoms, 392 k-points, bands at 70 k-points): 17 s on 4 vCPUs (AMD EPYC).", "r²SCAN single point with band energies, 9 runs (9 atoms, 392 k-points): from 8 s (bands at 320 k-points) to 34 s (bands at 1,496 k-points) on 16 vCPUs (AMD EPYC), summing to 2.4 min.", "BoltzTraP2, band interpolation and Boltzmann transport, 5 runs (9 atoms): from 4 s (7 bands, 70 irreducible k-points) to 65 s (8 bands, 2,992 irreducible k-points) on 4 vCPUs (AMD EPYC), summing to 92 s.", "Together these used 45 vCPU-minutes."]}}